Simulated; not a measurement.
{"formula": "C12H8S4", "space_group": "P-1", "property": "effective masses", "method": {"name": "r²SCAN+rVV10 without spin–orbit coupling or phonons, as the bare bands' conductivity masses, averaged over each edge's carriers at 300 K", "program": "The DFT code and BoltzTraP2 26.3.1"}, "notes": ["A carrier's mass is the harmonic mean over directions.", "The distance to the next band is the least at one k-point, among the states within 0.1 eV of the edge.", "Coordinates of k are in the reciprocal axes of the conventional cell.", "The remaining notes are on the crystal's structure and ground state.", "In a crystal of molecules, the gap in r²SCAN+rVV10 was typically 35 to 45% narrower than by G₀W₀ in our tests."], "caution": "Some of these results are doubtful; see the notes after them.", "values": {"electron_mass_mₑ": 1.3, "electron_masses_by_direction_mₑ": {"at 6° from c": 0.49, "at 15° from the normal to the bc plane": 6.7, "at 20° from the normal to the ac plane": 20}, "electron_density_of_states_mass_mₑ": 3.2, "effective_density_of_conduction_states_at_300_K_per_cm3": 1.4e+20, "conduction_bottom_at": "zone-boundary point k = (0.5, 0, 0)", "distance_to_the_next_conduction_band_eV": 1.07, "hole_mass_mₑ": 5.4, "hole_masses_by_direction_mₑ": {"at 4° from [011]": 2.8, "at 6° from [101]": 8.8, "at 6° from [110]": 13}, "hole_density_of_states_mass_mₑ": 6.1, "effective_density_of_valence_states_at_300_K_per_cm3": 3.8e+20, "valence_top_at": "Γ", "distance_to_the_next_valence_band_eV": 0.08}, "structure": {"cell": {"a": 6.984, "b": 7.218, "c": 7.171, "alpha": 113.6, "beta": 95.82, "gamma": 116.98}, "sites": [["C", "2i", 0.0437, 0.1347, 0.3277], ["C", "2i", 0.0969, 0.3129, 0.5354], ["C", "2i", 0.1967, 0.065, 0.282], ["C", "2i", 0.3021, 0.4222, 0.6993], ["C", "2i", 0.3997, 0.1696, 0.4447], ["C", "2i", 0.4541, 0.3468, 0.6548], ["H", "2i", 0.0211, 0.6315, 0.4257], ["H", "2i", 0.1183, 0.9521, 0.7972], ["H", "2i", 0.1569, 0.9258, 0.1209], ["H", "2i", 0.5183, 0.1135, 0.4101], ["S", "2i", 0.28, 0.5261, 0.1513], ["S", "2i", 0.3668, 0.6675, 0.9499]], "relaxed_in": "r²SCAN+rVV10", "starting_structure": "a measured one from the Crystallography Open Database"}, "ground_state": {"method": "r²SCAN+rVV10", "program": "dft", "energy_above_hull_meV_per_atom": 177, "magnetic_order": "none"}, "notes_on_the_results": {"on_the_method": {"known_error": "We have no test on crystals of molecules or on bands as narrow as its holes', whose masses depend strongly on the functional, and whose real carriers often hop as small polarons."}}, "run_times": {"this_property": ["r²SCAN+rVV10 single point with band energies, 5 runs (24 atoms, 48 k-points): from 7 s (bands at 112 k-points) to 15 s (bands at 320 k-points) on 16 vCPUs (AMD EPYC), summing to 60 s.", "BoltzTraP2, band interpolation and Boltzmann transport (24 atoms, 4 bands, 642 irreducible k-points): 10 s on 4 vCPUs (Intel Xeon).", "Together these used 17 vCPU-minutes."]}}